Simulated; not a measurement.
{"series": "H adatoms on metals' bcc (110) faces", "what_changes": "the substrate's metal", "about": "These values are gathered from the members' own records, and the series may have further members that aren't given here. A pair of members is compared in the methods that have both. The methods disagree on it if two put it in opposite orders, each by more than any stated margin, and it's otherwise too close to tell if one is within that margin. Signs are counted likewise. A percentage is null where the mean size is within the margin. Agreement between methods doesn't show that they're right.", "quantities": [{"quantity": "barrier for hopping, in the easiest direction, in eV", "methods_and_checks": ["Plane-wave PAW in the DFT code. Sites and paths were searched on a learned potential that was corrected to each member's first method, and were converged in every semilocal one, while any hybrid's values are single points. A barrier for hopping is the highest saddle on the lowest route that was found from the adatom's lowest site to a copy of it, less that site's energy. On flat faces, mostly of metals, r²SCAN+rVV10's barriers have a median error of 26% against 87 measurements, which misses our mark of 20%."], "members": [{"member": "V(110)", "note": "Its own record lists a doubt.", "PBEsol": 0.29, "r²SCAN+rVV10": 0.248, "RPBE": 0.266}, {"member": "Fe(110)", "RPBE": 0.162, "r²SCAN+rVV10": 0.201}, {"member": "Nb(110)", "r²SCAN+rVV10": 0.299, "PBEsol": 0.291, "RPBE": 0.252}, {"member": "Mo(110)", "r²SCAN+rVV10": 0.102, "PBEsol": 0.109, "RPBE": 0.073}, {"member": "W(110)", "r²SCAN+rVV10": 0.099, "PBEsol": 0.092, "RPBE": 0.064}], "agreement": {"margin": 0.02, "RPBE against r²SCAN+rVV10": {"on_each_member's_sign": {"agree": 5, "disagree": 0}, "on_each_pair's_order": {"agree": 8, "disagree": 0, "too_close_to_tell": 2}, "mean_difference": -0.0264, "mean_absolute_difference_as_percent_of_the_mean_size": 17.7, "mean_absolute_difference_in_changes_between_members_as_percent_of_their_mean_size": 25.6}, "PBEsol against r²SCAN+rVV10": {"on_each_member's_sign": {"agree": 4, "disagree": 0}, "on_each_pair's_order": {"agree": 4, "disagree": 0, "too_close_to_tell": 2}, "mean_difference": 0.0085, "mean_absolute_difference_as_percent_of_the_mean_size": 8.6, "mean_absolute_difference_in_changes_between_members_as_percent_of_their_mean_size": 22.0}}}, {"quantity": "adsorption energy, in eV", "methods_and_checks": ["Plane-wave PAW in the DFT code. Sites and paths were searched on a learned potential that was corrected to each member's first method, and were converged in every semilocal one, while any hybrid's values are single points. An adsorption energy is from the clean slab and the free atom, and is negative where the atom binds. Against 26 measured adsorption energies of metal atoms, nearly all on metals, r²SCAN+rVV10's median error is 26% (0.53 eV; always guessing the measured median gives 15%), and it binds too strongly in 21. That misses our mark of 10%."], "members": [{"member": "V(110)", "note": "Its own record lists a doubt.", "PBEsol": -3.447, "r²SCAN+rVV10": -3.377, "RPBE": -3.187}, {"member": "Fe(110)", "RPBE": -2.889, "r²SCAN+rVV10": -3.145}, {"member": "Nb(110)", "r²SCAN+rVV10": -3.378, "PBEsol": -3.336, "RPBE": -3.086}, {"member": "Mo(110)", "r²SCAN+rVV10": -3.141, "PBEsol": -3.166, "RPBE": -2.871}, {"member": "W(110)", "r²SCAN+rVV10": -3.219, "PBEsol": -3.219, "RPBE": -2.935}], "agreement": {"margin": 0.02, "all methods": {"on_each_member's_sign": {"agree": 5, "disagree": 0}, "on_each_pair's_order": {"agree": 8, "disagree": 0, "too_close_to_tell": 2}}, "RPBE against r²SCAN+rVV10": {"on_each_member's_sign": {"agree": 5, "disagree": 0}, "on_each_pair's_order": {"agree": 8, "disagree": 0, "too_close_to_tell": 2}, "mean_difference": 0.258, "mean_absolute_difference_as_percent_of_the_mean_size": 7.9, "mean_absolute_difference_in_changes_between_members_as_percent_of_their_mean_size": 32.9}, "PBEsol against r²SCAN+rVV10": {"on_each_member's_sign": {"agree": 4, "disagree": 0}, "on_each_pair's_order": {"agree": 5, "disagree": 0, "too_close_to_tell": 1}, "mean_difference": -0.0132, "mean_absolute_difference_as_percent_of_the_mean_size": 1.0, "mean_absolute_difference_in_changes_between_members_as_percent_of_their_mean_size": 41.5}}}, {"quantity": "barrier for hopping, in any other direction, in eV", "methods_and_checks": ["Plane-wave PAW in the DFT code. Sites and paths were searched on a learned potential that was corrected to each member's first method, and were converged in every semilocal one, while any hybrid's values are single points. A barrier for hopping is the highest saddle on the lowest route that was found from the adatom's lowest site to a copy of it, less that site's energy. On flat faces, mostly of metals, r²SCAN+rVV10's barriers have a median error of 26% against 87 measurements, which misses our mark of 20%."], "members": [{"member": "Mo(110)", "r²SCAN+rVV10": 0.19, "PBEsol": 0.183, "RPBE": 0.191}, {"member": "W(110)", "r²SCAN+rVV10": 0.239, "PBEsol": 0.223, "RPBE": 0.234}], "agreement": {"margin": 0.02, "all methods": {"on_each_member's_sign": {"agree": 2, "disagree": 0}, "on_each_pair's_order": {"agree": 1, "disagree": 0}}, "PBEsol against r²SCAN+rVV10": {"on_each_member's_sign": {"agree": 2, "disagree": 0}, "on_each_pair's_order": {"agree": 1, "disagree": 0}, "mean_difference": -0.0115, "mean_absolute_difference_as_percent_of_the_mean_size": 5.4, "mean_absolute_difference_in_changes_between_members_as_percent_of_their_mean_size": 18.4}, "RPBE against r²SCAN+rVV10": {"on_each_member's_sign": {"agree": 2, "disagree": 0}, "on_each_pair's_order": {"agree": 1, "disagree": 0}, "mean_difference": -0.002, "mean_absolute_difference_as_percent_of_the_mean_size": 1.4, "mean_absolute_difference_in_changes_between_members_as_percent_of_their_mean_size": 12.2}}}]}